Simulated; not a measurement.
{"property": "formation energy and charge levels of a defect in a 2D semiconductor or insulator", "host": "monolayer InSe (GaSe type)", "formula": "InSe", "defect": "Pb on a site of In beside a vacancy on a site of Se", "symbol": "Pb_In–v_Se", "series": ["Atoms on a site of In, beside a vacancy on a site of Se, in monolayer InSe, with what is put in changing", "Monolayers with Pb on the site of a cation beside a vacancy on the site of an anion, with the host changing"], "method": "Plane-wave PAW DFT in our DFT code, on a free-standing monolayer that repeats only in its plane, with no symmetry and no vibrations. r²SCAN+rVV10 made 67 rough relaxations in a cell of 36 sites at one k-point, from different sites, remade bonds, random moves and net spins, and from the lowest neutral shapes among 120 relaxations in a learned potential. The search had no starts from the learned potential PET-MAD. In 3,051 other cases its starts gave a neutral form over 0.1 eV (4% of a typical gap) below the other first starts' in 1.0%, and such a form of another defect in 2.4%. That test covered only neutral states. r²SCAN+rVV10 relaxed the lowest few at each charge in the main cell of 144 sites at Γ, and HSE06, which has no dispersion here, relaxed the lowest few of those, and each charge's shape at the next. r²SCAN+rVV10 also tried HSE06's lowest. rev-vdW-DF2 relaxed only r²SCAN+rVV10's lowest, or failing that HSE06's. Each of these three functionals has its own lattice, which is held. Forces were brought under 0.025 eV/Å. The charges from −2 to +2 were tried. The screened hybrid is a single point on HSE06's structure. It is r²SCAN with a share of exact exchange that follows the sheet's calculated screening, from 14% at short range to 100% at long range. Spin–orbit coupling is only in the values that name it, which are single points with any moment along the normal. Each listed charge's lowest state in the main cell was tested by our DFT code's search for lower electronic states. A charged cell is corrected to a lone defect by our own form of the dielectric-slab correction (after Komsa and others, Phys. Rev. X 4, 031044), with r²SCAN+rVV10's static polarisabilities and the far atoms' potentials.", "lab_check_and_known_error": "This kind missed its lab check for levels, sites and ionisation energies, and passed it for the type of doping. The levels were measured by tunnelling in Mo and W dichalcogenides on substrates, while these sheets are free, and are themselves uncertain by 0.1 to 0.35 eV. With spin–orbit shifts added, HSE06's one-electron levels missed 21 measured depths by 0.30 eV on average (14% of the gap, against a mark of 10%), mostly by being shallower, and ordered 87% of clearly different pairs rightly. Its charge transition levels missed 12 by 0.29 eV (15%), the screened hybrid's by 0.27 (14%), and both ordered only 55% rightly. HSE06 had the measured type of doping in 24 of 26 cases, and the site, shape or spin in 10 of 14, some of them measured on thicker crystals, and two hosts' ionisation energies missed by 3% on average. Before doubtful measurements were set aside those were 25 of 29, 10 of 15 and, for three hosts, 6%. No formation energy was checked against a measurement. In r²SCAN+rVV10, and mostly in Mo and W dichalcogenides, a cell about twice as large moved formation energies and levels by 0.02 eV on average (under 1% of the mean energy or gap), though a shallow carrier's can move by 0.2. In that functional VASP repeated 49 formation energies to 0.02 eV on average (0.7% of their mean size), and 99 levels to under 0.01 eV (0.3% of the gap). In 59 cases from across this kind, a search with three times the starts found an HSE06 state that was over 0.1 eV lower (4% of a typical gap) at 10 of 195 charges, by up to 0.85 eV, though at none in a Mo or W dichalcogenide.", "definitions": "A defect counts as named while its guests stay near their sites and no other atom leaves its own by most of a bond. Other defects of the same atoms, such as swaps, weren't searched in full. Charge transition levels are thermodynamic, between the lowest shapes and spins found at each charge, and include the weakly screened energy of charging a sheet in vacuum. Of the band gaps, only the screened hybrid's and G₀W₀'s have that energy too, so a level just beyond another method's edge (a negative depth) can be inside a free sheet's gap. The screened hybrid's depths can be a few tenths of an eV too large, as its gap is mostly wider than G₀W₀'s and lacks spin–orbit coupling. A substrate or a dielectric would narrow the gap, and make donors and acceptors shallower. A carrier spreads over the cell if its mean weight on the outer half of the atoms is over 60% of that on all. A charge that is only such a carrier isn't counted, and a method that doesn't hold a charge has no value for its levels. A defect that is positive at mid-gap acts as a donor, and one that is negative as an acceptor, while a neutral one may still be a deep trap. There two charges are given where a level lies within 0.1 eV, and a neutral defect's spread carrier counts as given up. The screening length is 2π times the in-plane polarisability. One-electron levels are Kohn–Sham eigenvalues above that method's valence band, aligned by the far atoms with no charge correction. They're among the ten bands on either side of the last filled one, less those that spread over the cell. Without spin or spin–orbit coupling each holds two electrons. HSE06's solid reservoirs have r²SCAN+rVV10's cells, which are scaled to its own minimum unless they hold layers, chains or molecules. In a limit that is rich in one of the host's elements, the monolayer sets the other's, and no further compound is considered. A method in which the monolayer is unstable against its elements has no such limits. Heights count from the bent sheet, and nearest atoms are in Å from the defect's middle, with z along the normal. Moments are Hirshfeld's. A small v is a vacancy.", "notes": ["In r²SCAN+rVV10 the level to the charge -2 lies well inside the conduction band, and isn't listed."], "host_values": {"lattice_constants_Å": {"HSE06": [4.039], "r²SCAN+rVV10": [4.007], "rev-vdW-DF2": [4.049]}, "bonds_in_HSE06_Å": {"In–Se": [2.65], "In–In": [2.8]}, "band_gap_eV": {"HSE06": 2.27, "screened hybrid": 3.18, "r²SCAN+rVV10": 2.07, "rev-vdW-DF2": 1.46, "r²SCAN+rVV10 with spin–orbit coupling": 2.05, "G₀W₀ from r²SCAN, on HSE06's structure": 3.02}, "valence_band_from_the_vacuum_eV": {"HSE06": -6.43, "screened hybrid": -6.95, "r²SCAN+rVV10": -6.27, "rev-vdW-DF2": -6.16, "r²SCAN+rVV10 with spin–orbit coupling": -6.24}, "static_screening_length_in_r²SCAN+rVV10_Å": 40.1, "carriers_trapped_by_the_perfect_sheet": {"about": "In the same cells and methods, the sheet with no defect was searched for a pair of holes or of electrons that traps itself, from joined atoms and broken bonds, and in HSE06 for a single carrier, from a few distortions. A positive depth means that they are lower trapped than in the band, and a negative one that the state is metastable. No barrier to trapping was calculated, and none of this was checked against a measurement.", "states": [{"carriers": "a hole", "structure_in_HSE06": "No bond is made or broken. The largest moment is 0.09 μB, on Se.", "transition": "(+1/0)", "above_the_valence_band_eV": {"HSE06": -0.24, "screened hybrid": 0.2}}, {"carriers": "two holes", "structure_in_HSE06": "One In lies 1.09 Å outwards from a site of In, with 3 Se at 2.52 Å. One In lies 1.09 Å outwards from a site of In, with 3 Se at 2.52 Å. Those two sites are 2.80 Å apart, one above the other.", "transition": "(+2/0)", "above_the_valence_band_eV": {"HSE06": -0.41, "screened hybrid": -0.05, "r²SCAN+rVV10": -0.74}}]}, "formation_energy_eV_per_formula_unit": {"HSE06": -1.29, "r²SCAN+rVV10": -1.2, "rev-vdW-DF2": -0.89}}, "formation_energy_when_neutral_eV": {"from fcc Pb, solid In (I4/mmm) and solid Se (P3_121)": {"HSE06": 3.16, "r²SCAN+rVV10": 3.1, "rev-vdW-DF2": 2.56}, "on the two limits": "They are lower bounds, since a guest's own compounds with the host's elements may form first, which can raise them by several eV.", "In-rich, with Pb from fcc Pb": {"HSE06": 1.87, "r²SCAN+rVV10": 1.9, "rev-vdW-DF2": 1.67}, "Se-rich, with Pb from fcc Pb": {"HSE06": 1.87, "r²SCAN+rVV10": 1.9, "rev-vdW-DF2": 1.67}}, "energy_to_part_it_into_its_two_neutral_defects_eV": {"HSE06": 0.8, "r²SCAN+rVV10": 0.78, "rev-vdW-DF2": 0.65}, "charge_with_the_Fermi_level_at_mid_gap": {"HSE06": "+1 or 0", "screened hybrid": "0", "r²SCAN+rVV10": "0", "rev-vdW-DF2": "0"}, "charges_stable_within_the_gap": {"HSE06": [1, 0, -1], "screened hybrid": [1, 0, -1]}, "charge_transition_levels": [{"transition": "(+2/+1)", "from_the_vacuum_eV": {"HSE06": -7.03, "screened hybrid": -7.1, "r²SCAN+rVV10": -7.09, "rev-vdW-DF2": -7.03, "r²SCAN+rVV10 with spin–orbit coupling": -7.07}, "above_the_valence_band_eV": {"HSE06": -0.6, "screened hybrid": -0.15, "r²SCAN+rVV10": -0.82, "rev-vdW-DF2": -0.88, "r²SCAN+rVV10 with spin–orbit coupling": -0.83}, "below_the_conduction_band_eV": {"HSE06": 2.86, "screened hybrid": 3.33, "r²SCAN+rVV10": 2.89, "rev-vdW-DF2": 2.34, "r²SCAN+rVV10 with spin–orbit coupling": 2.88}, "notes_on_the_results": {"caution": ["In HSE06 and the screened hybrid the perfect sheet's own level for trapped holes is deeper than this one or within 0.2 eV of it, so in this step the defect holds them little better, if at all."]}}, {"transition": "(+1/0)", "from_the_vacuum_eV": {"HSE06": -5.36, "screened hybrid": -5.46, "r²SCAN+rVV10": -5.47, "rev-vdW-DF2": -5.53, "r²SCAN+rVV10 with spin–orbit coupling": -5.45}, "above_the_valence_band_eV": {"HSE06": 1.08, "screened hybrid": 1.49, "r²SCAN+rVV10": 0.8, "rev-vdW-DF2": 0.63, "r²SCAN+rVV10 with spin–orbit coupling": 0.79}, "below_the_conduction_band_eV": {"HSE06": 1.19, "screened hybrid": 1.69, "r²SCAN+rVV10": 1.27, "rev-vdW-DF2": 0.83, "r²SCAN+rVV10 with spin–orbit coupling": 1.26}}, {"transition": "(0/-1)", "from_the_vacuum_eV": {"HSE06": -4.94, "screened hybrid": -5.0, "r²SCAN+rVV10": -4.94, "rev-vdW-DF2": -5.05, "r²SCAN+rVV10 with spin–orbit coupling": -4.92}, "above_the_valence_band_eV": {"HSE06": 1.49, "screened hybrid": 1.94, "r²SCAN+rVV10": 1.33, "rev-vdW-DF2": 1.11, "r²SCAN+rVV10 with spin–orbit coupling": 1.32}, "below_the_conduction_band_eV": {"HSE06": 0.78, "screened hybrid": 1.24, "r²SCAN+rVV10": 0.74, "rev-vdW-DF2": 0.35, "r²SCAN+rVV10 with spin–orbit coupling": 0.73}}], "agreement_of_the_methods": "HSE06, r²SCAN+rVV10 and rev-vdW-DF2 agree on the sign of the formation energy from the elements, and span 0.60 eV, or 19% of the largest. HSE06, screened hybrid, r²SCAN+rVV10 and rev-vdW-DF2 agree on its charge at mid-gap, though a level lies close to there. From the vacuum, the 4 functionals' (+2/+1) levels span 0.07 eV, or 3% of HSE06's gap. From the vacuum, the 4 functionals' (+1/0) levels span 0.17 eV, or 7% of HSE06's gap. From the vacuum, the 4 functionals' (0/-1) levels span 0.11 eV, or 5% of HSE06's gap.", "states": [{"charge": 2, "method": "HSE06", "net_spin_μB": 1, "structure": "One Pb lies 0.06 Å outwards and 0.38 Å sideways from a site of In, with 2 Se at 2.72 Å and 1 In at 3.12 Å. A site of Se is empty, and around it In–In is 4.79 Å, against 4.04 Å in the perfect sheet. The two sites are 2.64 Å apart.", "largest_moments_μB": ["Pb 0.35", "In 0.19", "Se 0.10", "Se 0.10", "Se 0.06"], "Bader_charges_e": ["Pb +0.52"], "one_electron_levels_in_the_gap_eV": {"HSE06": ["1.71: up, empty, 60% on In, 31% on Se, 9% on Pb", "2.12: up, empty, 58% on In, 30% on Se, 12% on Pb", "0.71: down, empty, 37% on Se, 33% on In, 29% on Pb", "1.79: down, empty, 60% on In, 32% on Se, 8% on Pb", "2.17: down, empty, 59% on In, 30% on Se, 11% on Pb"], "r²SCAN+rVV10 with spin–orbit coupling": ["0.25: empty", "1.37: empty", "1.41: empty", "1.69: empty", "1.72: empty"]}, "charge_correction_eV": 2.71, "nearest_atoms": ["Pb 0.00 -0.97 1.35", "Se 1.97 -2.47 2.48", "Se -1.97 -2.47 2.48", "In 0.00 -1.44 -1.74", "In -2.39 2.34 1.15", "In 2.39 2.34 1.15", "Se -2.01 4.44 2.62", "Se 2.01 4.44 2.62", "Se 4.02 0.98 2.63", "Se -4.02 0.98 2.63", "In -2.00 -4.91 1.35", "In 2.00 -4.91 1.35", "In 4.09 -1.35 1.35", "In -4.09 -1.35 1.35"]}, {"charge": 1, "method": "HSE06", "net_spin_μB": 0, "structure": "One Pb lies 0.17 Å outwards and 0.57 Å sideways from a site of In, with 2 Se at 2.78 Å and 1 In at 2.95 Å. A site of Se is empty, and around it In–In is 4.61 Å, against 4.04 Å in the perfect sheet. The two sites are 2.64 Å apart.", "Bader_charges_e": ["Pb +0.43"], "one_electron_levels_in_the_gap_eV": {"HSE06": ["0.12: filled, 51% on Se, 32% on In, 17% on Pb", "1.85: empty, 59% on In, 32% on Se, 9% on Pb", "2.17: empty, 56% on In, 31% on Se, 13% on Pb"], "r²SCAN+rVV10 with spin–orbit coupling": ["0.07 (×2): filled", "1.46 (×2): empty", "1.69 (×2): empty"]}, "charge_correction_eV": 0.68, "nearest_atoms": ["Pb 0.00 -0.88 1.48", "Se -1.96 -2.53 2.55", "Se 1.96 -2.53 2.55", "In 0.00 -1.59 -1.38", "In 2.30 2.17 1.16", "In -2.30 2.17 1.16", "Se -2.00 4.31 2.61", "Se 2.00 4.31 2.61", "In -1.99 -4.90 1.33", "In 1.99 -4.90 1.33", "Se 4.01 0.88 2.61", "Se -4.01 0.88 2.61", "In 4.04 -1.47 1.33", "In -4.04 -1.47 1.33"]}, {"charge": 0, "method": "HSE06", "net_spin_μB": 1, "structure": "One Pb lies 0.31 Å outwards and 0.45 Å sideways from a site of In, with 2 Se at 2.80 Å and 1 In at 3.01 Å. A site of Se is empty, and around it In–In is 3.48 Å, against 4.04 Å in the perfect sheet. The two sites are 2.64 Å apart.", "largest_moments_μB": ["In 0.18", "In 0.18", "In 0.07", "In 0.07", "Pb 0.05"], "Bader_charges_e": ["Pb +0.49"], "one_electron_levels_in_the_gap_eV": {"HSE06": ["0.14: up, filled, 52% on Se, 34% on In, 14% on Pb", "0.91: up, filled, 53% on In, 38% on Se, 9% on Pb", "2.22: up, empty, 54% on In, 36% on Se, 10% on Pb", "0.02: down, filled, 67% on Se, 33% on In", "0.23: down, filled, 48% on Se, 33% on In, 19% on Pb", "1.52: down, empty, 57% on In, 36% on Se, 7% on Pb"], "r²SCAN+rVV10 with spin–orbit coupling": ["0.02 (×2): filled", "0.12: filled", "0.19: filled", "0.80: filled", "1.19: empty", "1.93: empty", "2.04: empty"]}, "nearest_atoms": ["Pb 0.00 -0.94 1.66", "In 1.74 2.17 1.26", "In -1.74 2.17 1.26", "Se -2.04 -2.59 2.64", "Se 2.04 -2.59 2.64", "In 0.00 -1.44 -1.31", "Se 3.80 0.98 2.53", "Se -3.80 0.98 2.53", "In -4.00 -1.40 1.36", "In 4.00 -1.40 1.36", "Se -1.97 4.44 2.61", "Se 1.97 4.44 2.61", "In -2.00 -4.89 1.36", "In 2.00 -4.89 1.36"]}, {"charge": -1, "method": "HSE06", "net_spin_μB": 0, "structure": "One Pb lies 0.54 Å outwards and 0.36 Å sideways from a site of In, with 2 Se at 2.82 Å and 1 In at 3.09 Å. A site of Se is empty, and around it In–In is 3.03 Å, against 4.04 Å in the perfect sheet. The two sites are 2.65 Å apart. Of the host's atoms, these have drawn together: In–In from 4.04 to 3.03 Å.", "Bader_charges_e": ["Pb +0.56"], "one_electron_levels_in_the_gap_eV": {"HSE06": ["0.01: filled, 65% on Se, 33% on In", "0.14: filled, 66% on Se, 34% on In", "0.33: filled, 49% on Se, 34% on In, 17% on Pb", "0.91: filled, 54% on In, 39% on Se, 7% on Pb"], "r²SCAN+rVV10 with spin–orbit coupling": ["0.14 (×2): filled", "0.31 (×2): filled", "0.87 (×2): filled"]}, "charge_correction_eV": 0.67, "nearest_atoms": ["Pb 0.00 -0.99 1.97", "In -1.52 2.23 1.36", "In 1.52 2.23 1.36", "In 0.00 -1.31 -1.10", "Se 2.13 -2.66 2.75", "Se -2.13 -2.66 2.75", "Se 3.71 1.03 2.56", "Se -3.71 1.03 2.56", "In 3.97 -1.35 1.41", "In -3.97 -1.35 1.41", "Se -1.97 4.55 2.63", "Se 1.97 4.55 2.63", "In 2.01 -4.90 1.40", "In -2.01 -4.90 1.40"]}], "lowest_neutral_shapes_of_the_search": [{"method": "r²SCAN+rVV10, roughly, in the small cell", "above_the_lowest_eV": 0.0, "net_spin_μB": 1, "structure": "One Pb lies 0.23 Å outwards and 0.66 Å sideways from a site of In, with 2 Se at 2.84 Å and 2 In at 2.97 and 3.41 Å. A site of Se is empty, and around it In–In is 3.92 Å, against 4.01 Å in the perfect sheet. The two sites are 2.65 Å apart."}, {"method": "r²SCAN+rVV10, roughly, in the small cell", "above_the_lowest_eV": 0.91, "net_spin_μB": 1, "structure": "One Pb lies 0.57 Å inwards and 0.97 Å sideways from a site of In, with 2 Se at 2.75 Å and 2 In at 2.99 and 3.42 Å. A site of Se is empty, and around it In–In is 2.96 Å, against 4.01 Å in the perfect sheet. The two sites are 2.64 Å apart. Of the host's atoms, these have drawn together: In–In from 4.01 to 2.96 Å."}], "run_times": ["r²SCAN+rVV10 single point in our DFT code (36 atoms): 12 s on 4 vCPUs (AMD EPYC).", "r²SCAN+rVV10 rough relaxations of the search, up to eight in turn, in our DFT code, 15 runs (35 atoms): 66 to 1,967 s each on 4 vCPUs (AMD EPYC 9755).", "relaxations with a learned potential, and not DFT (35 atoms): 5 s on one shared H100.", "r²SCAN+rVV10 single point in our DFT code, 6 runs (143 to 144 atoms): 79 to 312 s each on 16 vCPUs (AMD EPYC, AMD EPYC 9755, Intel Xeon 6975P-C).", "r²SCAN+rVV10 relaxation in our DFT code, 7 runs (143 atoms): 283 to 758 s each on 16 vCPUs (AMD EPYC 9755, Intel Xeon 6975P-C).", "HSE06 single point in our DFT code (144 atoms): 15 s on one H200.", "HSE06 relaxation in our DFT code, 12 runs (143 atoms): 18 to 52 s each on one H100.", "r²SCAN+rVV10 relaxation in our DFT code, in which at least one calculation stopped for want of memory (143 atoms): 569 s on 16 vCPUs (AMD EPYC 9755).", "r²SCAN+rVV10 relaxation in our DFT code (143 atoms): 24 s on one H100.", "HSE06 search for a lower electronic state in our DFT code, 4 runs (143 atoms): 49 to 66 s each on one H100.", "r²SCAN+rVV10 search for a lower electronic state in our DFT code, 4 runs (143 atoms): 492 to 848 s each on 16 vCPUs (AMD EPYC 9755, Intel Xeon 6975P-C).", "screened hybrid single point in our DFT code (144 atoms): 53 s on one H200.", "screened hybrid single point with a search for a lower electronic state in our DFT code, 4 runs (143 atoms): 78 to 176 s each on one H100.", "rev-vdW-DF2 single point in our DFT code (144 atoms): 48 s on 16 vCPUs (AMD EPYC).", "rev-vdW-DF2 relaxation with a search for a lower electronic state in our DFT code, 4 runs (143 atoms): 190 to 637 s each on 16 vCPUs (AMD EPYC 9755, Intel Xeon 6975P-C).", "r²SCAN+rVV10 spin–orbit single point in our DFT code (144 atoms): 18 s on one H200.", "r²SCAN+rVV10 spin–orbit single point with a search for a lower electronic state in our DFT code, 4 runs (143 atoms): 16 to 52 s each on one H100."]}